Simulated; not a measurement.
{"formula": "PbBiFeTiO6", "space_group": "Imm2", "property": "lattice thermal conductivity", "of": {"temperature_K": 300}, "method": {"name": "harmonic phonons by finite displacements in r²SCAN+U", "program": "Our DFT code for the forces and phonopy 4.13 for the interpolation, with our own scripts for the force constants and sums", "known_error": "In our tests of r²SCAN, 11 of 136 crystals with a measured structure had an imaginary mode, and in 7 crystals whose lowest mode was at 20i to 73i cm⁻¹, VASP's lay within 9 cm⁻¹ of it."}, "notes": ["The vibrations are calculated without spin–orbit coupling, which can shift them with such heavy atoms.", "The remaining notes are on the crystal's structure and ground state.", "In our tests on oxides, the gap in r²SCAN with a U missed measured ones by 0.5 eV on average, and was about as often too wide as too narrow.", "With spin–orbit coupling a gap in r²SCAN+U is usually too narrow, so it needn't be nearer the real one than the gap without.", "r²SCAN+U can choose the wrong magnetic order, or give one to a crystal that really has none."], "caution": "Some of these results are doubtful; see the notes after them.", "values": {"conductivity_W_per_m_K": null}, "structure": {"cell": {"a": 5.389, "b": 5.4, "c": 9.185}, "sites": [["Pb", "2a", 0, 0, 0], ["Bi", "2a", 0, 0, 0.4675], ["Fe", "2b", 0, 0.5, 0.2565], ["Ti", "2b", 0, 0.5, 0.774], ["O", "2b", 0, 0.5, 0.0576], ["O", "2b", 0, 0.5, 0.5841], ["O", "8e", 0.2444, 0.2447, 0.327]], "relaxed_in": "r²SCAN+U (U = 2.5 eV on Fe and 1.4 eV on Ti)", "starting_structure": "a calculated one from the Materials Project"}, "ground_state": {"method": "r²SCAN+U", "program": "our DFT code", "energy_above_hull_meV_per_atom": 19, "magnetic_order": "antiferromagnetic"}, "notes_on_the_results": {"notes": ["No conductivity was calculated, since the Boltzmann equation needs every phonon to be real.", "There are imaginary modes at 3 of the 5 wavevectors that were calculated. The lowest calculated mode is 65i cm⁻¹ at Γ. It has 50% of its kinetic energy on O, 37% on Bi and 11% on Fe, and moves the atoms mostly along a. O moves furthest. So the crystal would distort at 0 K, unless zero-point motion prevents it. Heat can make such a structure stable, which harmonic phonons can't show."]}, "run_times": {"this_property": ["Our DFT code, r²SCAN+U single point, 81 runs (spin-polarised): from 18 s (20 atoms, 108 k-points) to 4.3 min (40 atoms, 54 k-points) on 16 vCPUs (Intel Xeon), summing to 1.7 h.", "Our DFT code, PBEsol+U single point, 2 runs (20 atoms, spin-polarised): 13 s (36 k-points) and 1.9 min (150 k-points) on 4 vCPUs (Intel Xeon).", "Our DFT code, PBEsol+U relaxation (20 atoms, 36 k-points, spin-polarised, 8 steps): 18 s on 16 vCPUs (Intel Xeon).", "Our DFT code, PBEsol+U single point with band energies, 2 runs (20 atoms, 150 k-points, spin-polarised): 25 s (bands at 8 k-points) and 50 s (bands at 71 k-points) on 16 vCPUs (Intel Xeon).", "Our DFT code, PBEsol+U DFPT permittivity and Born charges with their ground state (20 atoms, 75 k-points, further k-points of its own for the field's response, spin-polarised): 1.9 min on 16 vCPUs (Intel Xeon).", "phonopy, phonon spectrum and thermal properties from given force constants (10 atoms): 2 s on 4 vCPUs (AMD EPYC).", "phonopy, phonon density of states from given force constants (10 atoms): 2 s on 4 vCPUs (AMD EPYC).", "Together these used 29 vCPU-hours."]}}